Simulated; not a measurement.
{"formula": "RbSbO2", "space_group": "C2/c", "property": "Seebeck coefficient against doping and temperature", "of": {"carriers": "electrons"}, "method": {"name": "Boltzmann equation at a constant relaxation time, on HSE06's bands with spin–orbit coupling, as our own script fitted them to its levels and r²SCAN's", "program": "The DFT code and BoltzTraP2 26.3.1", "known_error": "In our only tests with gaps over 1 eV in r²SCAN, on three oxides and TiCoSb, whose gaps reach 2.2 eV, it fell short of all 14 measured coefficients, typically by a third."}, "notes": ["BoltzTraP2 interpolated the bands from 266 k-points that symmetry leaves distinct, and misses further points near the edges by about 1 meV.", "Each mass is that of one parabolic band with as many electrons and the same conductivity or Seebeck coefficient.", "The values without an axis are for grains of all orientations side by side. In so low a symmetry the axes are the conductivity's principal ones, which are found anew at each doping and temperature.", "While one sign of carrier conducts, the coefficient depends on how the relaxation time changes with energy, and not on its length. The second set of values has scattering in proportion to the density of states, which in doped crystals missed measurements by more, nearly always falling short, and sometimes had the wrong sign.", "The highest power factor is sought among the dopings of 10¹⁷ to 10²¹ per cm³ that give the coefficient the carriers' own sign, and leave the Fermi level within 0.5 eV of the gap.", "Doping only moves the Fermi level in the static crystal's bands, which is crude at 10²¹ per cm³. Phonon drag and polarons are left out, and whether the crystal can be so doped or so heated isn't calculated.", "The remaining notes are on the crystal's structure and ground state.", "The gap in r²SCAN is typically 20 to 30% too narrow, by our tests."], "caution": "The crystal's structure or ground state is in some doubt; see the notes after the results.", "values": {"net_doping_per_cm3": [1e+18, 1e+19, 1e+20, 1e+21], "seebeck_coefficient_microvolt_per_K": {"300 K": [-497, -301, -122, -30], "600 K": [-582, -384, -194, -60], "900 K": [-633, -435, -242, -88]}, "seebeck_coefficient_with_scattering_by_density_of_states_microvolt_per_K": {"300 K": [-457, -263, -94, -11], "600 K": [-540, -343, -156, -25], "900 K": [-587, -389, -196, -43]}, "seebeck_coefficient_by_axis_microvolt_per_K": {"best conducting": {"300 K": [-492, -296, -118, -27], "600 K": [-575, -378, -188, -55], "900 K": [-626, -428, -234, -82]}, "second": {"300 K": [-495, -298, -120, -31], "600 K": [-579, -382, -192, -64], "900 K": [-632, -434, -242, -93]}, "third": {"300 K": [-517, -320, -136, -32], "600 K": [-601, -403, -210, -63], "900 K": [-650, -452, -257, -90]}}, "conductivity_over_relaxation_time_1e18_per_ohm_m_s": {"300 K": [0.03, 0.3, 3.1, 28], "600 K": [0.03, 0.3, 3.0, 27], "900 K": [0.03, 0.3, 2.9, 27]}, "conductivity_over_relaxation_time_by_axis_1e18_per_ohm_m_s": {"best conducting": {"300 K": [0.044, 0.44, 4.2, 34], "600 K": [0.042, 0.41, 4.1, 33], "900 K": [0.039, 0.39, 3.9, 32]}, "second": {"300 K": [0.032, 0.32, 3.2, 28], "600 K": [0.031, 0.31, 3.1, 28], "900 K": [0.03, 0.3, 3.0, 28]}, "third": {"300 K": [0.015, 0.16, 1.8, 21], "600 K": [0.018, 0.18, 1.9, 20], "900 K": [0.019, 0.19, 1.9, 20]}}, "fermi_level_above_the_conduction_band_bottom_eV": {"300 K": [-0.09, -0.02, 0.07, 0.35], "600 K": [-0.22, -0.1, 0.04, 0.34], "900 K": [-0.38, -0.2, 0.0, 0.33]}, "conductivity_mass_in_electron_masses": {"300 K": [0.93, 0.92, 0.92, 1.0], "600 K": [0.93, 0.93, 0.94, 1.0], "900 K": [0.95, 0.95, 0.96, 1.1]}, "seebeck_mass_in_electron_masses": {"300 K": [1.0, 1.0, 0.99, 0.99], "600 K": [0.99, 0.99, 0.98, 1.0], "900 K": [0.98, 0.98, 0.98, 1.0]}, "highest_power_factor_over_relaxation_time_1e10_W_per_m_K2_s": {"300 K": 4.6, "600 K": 12, "900 K": 22}, "doping_at_that_power_factor_per_cm3": {"300 K": 8e+19, "600 K": 2e+20, "900 K": 4e+20}, "seebeck_coefficient_at_that_power_factor_microvolt_per_K": {"300 K": -138, "600 K": -138, "900 K": -134}, "gap_of_these_bands_eV": 3.21}, "structure": {"cell": {"a": 8, "b": 9.021, "c": 5.596, "beta": 123.32}, "sites": [["Rb", "4e", 0, 0.1415, 0.25], ["Sb", "4e", 0, 0.5892, 0.25], ["O", "8f", 0.1756, 0.4528, 0.21]], "relaxed_in": "r²SCAN", "starting_structure": "a calculated one from the Materials Project"}, "ground_state": {"method": "r²SCAN", "program": "dft", "energy_above_hull_meV_per_atom": 0, "magnetic_order": "none"}, "notes_on_the_results": {"notes": ["The bands are r²SCAN's, corrected by a fit to HSE06's own levels at 53 k-points. Near the edges the fit misses a point that is left out of it by about 1 meV, on average.", "The bands have a gap of 3.21 eV, against a gap of 2.55 eV in r²SCAN with spin–orbit coupling.", "Within 0.3 eV of their bottom, the conduction bands have minima at the zone-boundary point k = (0, 1, 0) (one valley). Here k is in the reciprocal axes of the conventional cell. Valleys with a barrier of under 15 meV between them count as one.", "The remaining notes are on the crystal's structure and ground state.", "Learned potentials relaxed some other structures of this formula and put them higher, and DFT didn't calculate them, so one may still be lower."]}, "run_times": {"this_property": ["r²SCAN+SOC single point with band energies, 4 runs (8 atoms, 60 k-points): from 6 s (bands at 14 k-points) to 18 s (bands at 111 k-points) on 16 vCPUs (AMD EPYC), summing to 51 s.", "Gaussian-process model of a hybrid's correction to the bands, 3 runs: 1 s each on 4 vCPUs, summing to 3 s.", "HSE06+SOC single point with band energies, 2 runs (8 atoms, 36 k-points, light settings): 53 s (bands at 17 k-points) and 67 s (bands at 22 k-points) on 16 vCPUs (AMD EPYC).", "BoltzTraP2, band interpolation and Boltzmann transport (8 atoms, 3 bands, 266 irreducible k-points): 3 s on 4 vCPUs (Intel Xeon).", "BoltzTraP2, band interpolation and search for valleys (8 atoms, 3 bands, 266 irreducible k-points): 2 s on 4 vCPUs (Intel Xeon).", "Together these used 46 vCPU-minutes."]}}